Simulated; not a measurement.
{"what": "Decomposition of CH3CH2NH2 in the gas", "formula": "C2H7N", "about": "The first step by which one uncharged molecule falls into two, in the gas, which competes with atomic layer deposition. Routes of several steps, chains of radicals, reactions between molecules and those on surfaces weren't searched, and any of them can be far faster. The molecule is a precursor, a co-reactant or a possible by-product of a cycle that deposits a conductor, and may never have been made. Formulas show which atoms are joined, and no multiple bonds.", "method": {"program": "The DFT code, in Gaussian basis sets, with all electrons and scalar relativity (X2C), but for the values that are marked as in plane waves.", "search": "The learned potential OrbMol-v2 searched each species' shapes, conformers and spins. It also ranked the breaking of every bond outside a ring, and the usual eliminations, in which an atom or group moves through a ring of up to six to another that then leaves. It sought the saddles of up to six with low products. DFT followed the loss of each ligand from a metal, and what the potential found likeliest of the rest. Retro-ene steps, those that break two bonds of a ring, and most within one alkyl group weren't searched.", "structures": "The lowest few forms of each low spin, and the saddles, were relaxed in PBE0-D3(BJ), which also gave the harmonic vibrations. That used x2c-TZVPPall on C and H, and the energies' basis on other atoms.", "energies": "Single points on those structures, each with a search for lower electronic states, in x2c-TZVPPall (quadruple zeta from K on) with added diffuse functions, and with no counterpoise correction. Open shells are unrestricted, and so is a singlet where that lowers it. Each species has the spin that is lowest in ωB97M-V, which is the main method, and a saddle has the molecule's. ωB97M(2) is a double hybrid, which can fail badly for a partly filled d shell.", "CCSD(T)": "On restricted Hartree–Fock orbitals, in x2c-TZVPPall, plus MP2's change on going to x2c-QZVPPall with added diffuse functions. Hf to Hg instead have cc-pwCVTZ-PP and cc-pwCVQZ-PP, with core potentials. The valence is correlated, with any shells just under it. It isn't extrapolated to a complete basis.", "plane_waves": "Four functionals that are used on metals' surfaces are shown for comparison, and enter no rate. They are PAW single points on the same structures and spins, with 10 Å or more between periodic images, and cutoffs centred on 510 or 570 eV. RPBE has no dispersion, and optB88-vdW is close kin to rev-vdW-DF2, so their agreement shows little.", "thermal_terms": "An ideal gas of rigid rotors with unscaled harmonic vibrations, in one conformer. The entropy of modes under about 100 cm⁻¹ is damped by Grimme's formula. All the methods share these terms, and the spin–orbit shift.", "charges_and_bond_orders": "Intrinsic charges come from the DFT code's own form of intrinsic atomic orbitals, and bond orders are Wiberg–Mayer indices in similar orbitals.", "rates": "A channel with a saddle has transition-state theory's rate, with no tunnelling. One without is a rough ceiling, as no path was calculated: the equilibrium constant, times the rate at which its products would rejoin at every collision of hard spheres 5 Å across. That ceiling and kT/h cap every channel. A barrier to rejoining, a change of spin or the need to line up can make the real rate lower by powers of ten. Each is then slowed to 100 Pa of N2 by Lindemann and Hinshelwood's formula, with strong collisions and harmonic states. They're forward rates alone, and an error of 10 kJ/mol changes one 8-fold at 300 °C. The shared entropies' error can be tenfold too, and isn't in the spread."}, "check_against_measurements": "On 36 measured main-group bond enthalpies (nearly all to H, halogens or alkyls, and none of them to Ga or In), ωB97M-V is off by a mean of 10 kJ/mol (3.1%), and passes the marks that were set beforehand. A check on 9 measured activation energies (of β-hydride elimination from alkyls of B, Al and Ga, and of the decay of SiH4, Si2H6 and GeH4) missed its marks, as only 5 gave a saddle in PBE0. With ωB97M-V added for such saddles, 9 of the same cases give one, and ωB97M-V is off by a mean of 10 kJ/mol (6.3%), and most on Si2H6, whose saddle lies under its products. Its changes between like molecules are 83% off, and too few are clear for a verdict. Against 5 measured rates of silanes' and aluminium alkyls' eliminations at high pressure, the rates were off by a mean factor of 18.1 in ωB97M-V, 19.8 in PBE0-D3(BJ) and 86.0 in r²SCAN-D4. As free-energy barriers, in ωB97M-V, 8 differences between them of over 0.2 eV (0.68 on average) were 29% off, and 100% had the right sign. So ωB97M-V missed our pass mark (tenfold, with differences under 50% off and 85% right in sign). No transition metal's rate was checked, nor the slowing at low pressure.", "searched": {"starts_of_the_molecule": 24, "channels_ranked_by_the_learned_potential": 7, "saddles_sought": 2, "saddles_that_it_found": 2}, "channels": [{"reaction": "CH3CH2NH2 → CH2NH2 + CH3", "how": "a covalent bond breaks", "products_less_the_molecule": {"enthalpy_at_298_K_kJ_per_mol": {"ωB97M-V": 343.1, "PBE0-D3(BJ)": 333.5, "r²SCAN-D4": 309.4, "ωB97M(2)": 348.8, "CCSD(T)": 342.9}, "agreement": "They agree on its sign, and span 39 kJ/mol, or 11% of ωB97M-V's.", "the_same_in_plane_waves": {"rev-vdW-DF2": 332.4, "r²SCAN+rVV10": 311.2, "optB88-vdW": 324.8, "RPBE": 303.7}, "PBE0-D3(BJ)_entropy_at_298_K_and_1_bar_J_per_mol_K": 166}, "ceiling_on_the_forward_rate_at_300_°C": {"log10_per_s_in_100_Pa_of_N2": {"ωB97M-V": -12.7, "PBE0-D3(BJ)": -11.9, "r²SCAN-D4": -10.0, "ωB97M(2)": -13.1, "CCSD(T)": -12.6}, "in_ωB97M-V": {"at_high_pressure": {"log10_per_s": -12.4, "Arrhenius_energy_kJ_per_mol": 345, "log10_of_the_prefactor_per_s": 19.0}, "log10_of_the_share_of_10_Pa_of_this_reactant_that_this_step_alone_would_split_at_equilibrium": -9.2}}}, {"reaction": "CH3CH2NH2 → C2H4 + NH3", "how": "H moves from C to N through a ring of 4 atoms, and the bond between that N and C breaks", "products_less_the_molecule": {"enthalpy_at_298_K_kJ_per_mol": {"ωB97M-V": 61.1, "PBE0-D3(BJ)": 75.5, "r²SCAN-D4": 65.9, "ωB97M(2)": 62.3, "CCSD(T)": 56.4}, "agreement": "They agree on its sign, and span 19 kJ/mol, or 31% of ωB97M-V's.", "the_same_in_plane_waves": {"rev-vdW-DF2": 61.7, "r²SCAN+rVV10": 68.9, "optB88-vdW": 58.2, "RPBE": 41.9}, "PBE0-D3(BJ)_entropy_at_298_K_and_1_bar_J_per_mol_K": 140}, "saddle": {"notes": "It's the lowest of 16 tries with the learned potential, refined in PBE0-D3(BJ). It was followed downhill to both sides in PBE0-D3(BJ).", "over_the_molecule": {"enthalpy_at_298_K_kJ_per_mol": {"ωB97M-V": 279.3, "PBE0-D3(BJ)": 273.1, "r²SCAN-D4": 270.9, "ωB97M(2)": 283.6, "CCSD(T)": 283.6}, "agreement": "They agree on its sign, and span 13 kJ/mol, or 5% of ωB97M-V's.", "the_same_in_plane_waves": {"rev-vdW-DF2": 251.6, "r²SCAN+rVV10": 270.2, "optB88-vdW": 258.6, "RPBE": 254.5}, "PBE0-D3(BJ)_entropy_at_298_K_and_1_bar_J_per_mol_K": 1}, "in_PBE0-D3(BJ)": {"imaginary_wavenumber_cm⁻¹": 1081, "breaking": [{"bond": "C–H", "length_Å": 1.75, "PBE0_order": 0.29}, {"bond": "C–N", "length_Å": 1.57, "PBE0_order": 0.83}], "forming": [{"bond": "N–H", "length_Å": 1.136, "PBE0_order": 0.57}], "atoms_Å": "C 0.000 0.000 0.000; H -1.188 1.265 0.228; H 0.984 0.094 0.454; H 0.041 -0.540 -0.943; C -1.077 -0.425 0.920; H -1.728 -1.233 0.580; H -0.797 -0.607 1.960; N -1.975 0.863 0.941; H -2.038 1.332 1.845; H -2.910 0.745 0.552"}}, "forward_rate_at_300_°C": {"log10_per_s_in_100_Pa_of_N2": {"ωB97M-V": -12.4, "PBE0-D3(BJ)": -11.8, "r²SCAN-D4": -11.6, "ωB97M(2)": -12.8, "CCSD(T)": -12.7}, "in_ωB97M-V": {"at_high_pressure": {"log10_per_s": -12.4, "Arrhenius_energy_kJ_per_mol": 284, "log10_of_the_prefactor_per_s": 13.5}, "log10_of_the_share_of_10_Pa_of_this_reactant_that_this_step_alone_would_split_at_equilibrium": 0.0}}}, {"reaction": "CH3CH2NH2 → C2H5 + NH2", "how": "a covalent bond breaks", "products_less_the_molecule": {"enthalpy_at_298_K_kJ_per_mol": {"ωB97M-V": 356.3, "PBE0-D3(BJ)": 346.0, "r²SCAN-D4": 321.5, "ωB97M(2)": 361.4, "CCSD(T)": 351.8}, "agreement": "They agree on its sign, and span 40 kJ/mol, or 11% of ωB97M-V's.", "the_same_in_plane_waves": {"rev-vdW-DF2": 354.5, "r²SCAN+rVV10": 323.8, "optB88-vdW": 343.9, "RPBE": 317.5}, "PBE0-D3(BJ)_entropy_at_298_K_and_1_bar_J_per_mol_K": 178}, "ceiling_on_the_forward_rate_at_300_°C": {"log10_per_s_in_100_Pa_of_N2": {"ωB97M-V": -13.4, "PBE0-D3(BJ)": -12.6, "r²SCAN-D4": -10.7, "ωB97M(2)": -13.8, "CCSD(T)": -13.1}, "in_ωB97M-V": {"at_high_pressure": {"log10_per_s": -13.0, "Arrhenius_energy_kJ_per_mol": 356, "log10_of_the_prefactor_per_s": 19.4}, "log10_of_the_share_of_10_Pa_of_this_reactant_that_this_step_alone_would_split_at_equilibrium": -9.5}}}], "these_channels_together": {"conditions": "10 Pa of the vapour in 100 Pa of N2. In ωB97M-V at 300 °C the fastest is CH3CH2NH2 → C2H4 + NH3, which has the rate of its saddle. It's for single molecules, with no oligomer counted.", "fastest_of_them_at_300_°C": {"ωB97M-V": "CH3CH2NH2 → C2H4 + NH3", "PBE0-D3(BJ)": "CH3CH2NH2 → C2H4 + NH3", "r²SCAN-D4": "CH3CH2NH2 → CH2NH2 + CH3", "ωB97M(2)": "CH3CH2NH2 → C2H4 + NH3", "CCSD(T)": "CH3CH2NH2 → CH2NH2 + CH3"}, "log10_of_the_forward_rate_per_s": {"100 °C": {"ωB97M-V": -26.2, "PBE0-D3(BJ)": -25.3, "r²SCAN-D4": -24.5, "ωB97M(2)": -26.8, "CCSD(T)": -26.8}, "200 °C": {"ωB97M-V": -17.8, "PBE0-D3(BJ)": -17.1, "r²SCAN-D4": -15.6, "ωB97M(2)": -18.3, "CCSD(T)": -18.2}, "300 °C": {"ωB97M-V": -12.2, "PBE0-D3(BJ)": -11.5, "r²SCAN-D4": -9.9, "ωB97M(2)": -12.6, "CCSD(T)": -12.3}, "400 °C": {"ωB97M-V": -8.0, "PBE0-D3(BJ)": -7.4, "r²SCAN-D4": -6.0, "ωB97M(2)": -8.3, "CCSD(T)": -8.0}}, "spread_across_methods_in_powers_of_ten": {"100 °C": 2.3, "200 °C": 2.7, "300 °C": 2.7, "400 °C": 2.3}, "°C_at_which_the_forward_rate_reaches_0.01_per_s": {"ωB97M-V": 625, "PBE0-D3(BJ)": 605, "r²SCAN-D4": 555, "ωB97M(2)": 640, "CCSD(T)": 625}, "°C_at_which_CH3CH2NH2 → C2H4 + NH3_alone_would_split_1%_of_10_Pa_of_its_reactant_at_equilibrium": {"ωB97M-V": "under 25", "PBE0-D3(BJ)": "under 25", "r²SCAN-D4": "under 25", "ωB97M(2)": "under 25", "CCSD(T)": "under 25"}}, "species": [{"species": "CH3CH2NH2", "spin_in_ωB97M-V": "singlet", "in_PBE0-D3(BJ)": {"bond_lengths_Å": {"C–H": [1.09], "C–C": [1.52], "C–N": [1.45], "N–H": [1.01]}, "dipole_moment_D": 1.29, "highest_filled_level_eV": -6.87, "orbital_gap_eV": 6.68, "zero_point_energy_kJ_per_mol": 243.9, "entropy_at_298_K_J_per_mol_K": 272, "atoms_Å": "C 0.000 0.000 0.000; H -0.694 0.531 -0.657; H 0.537 0.747 0.591; H 0.729 -0.517 -0.629; C -0.744 -0.973 0.902; H -1.244 -1.730 0.292; H -0.028 -1.517 1.525; N -1.740 -0.385 1.782; H -1.314 0.302 2.391; H -2.445 0.103 1.244"}}, {"species": "CH2NH2", "spin_in_ωB97M-V": "doublet", "in_PBE0-D3(BJ)": {"bond_lengths_Å": {"C–H": [1.08], "C–N": [1.39], "N–H": [1.01]}, "atoms_Å": "C 0.000 0.000 0.000; H 0.101 -1.037 0.288; H -0.968 0.472 0.088; N 1.110 0.810 0.179; H 1.041 1.735 -0.213; H 1.998 0.386 -0.035"}}, {"species": "CH3", "spin_in_ωB97M-V": "doublet", "in_PBE0-D3(BJ)": {"bond_lengths_Å": {"C–H": [1.08]}, "atoms_Å": "C 0.000 0.000 0.000; H 0.208 0.568 0.894; H -0.318 -1.029 0.076; H 0.110 0.460 -0.970"}}, {"species": "C2H5", "spin_in_ωB97M-V": "doublet", "in_PBE0-D3(BJ)": {"bond_lengths_Å": {"C–H": [1.08, 1.09, 1.1], "C–C": [1.48]}, "atoms_Å": "C 0.000 0.000 0.000; H -0.534 0.409 0.847; H -0.582 -0.301 -0.861; C 1.445 -0.302 0.085; H 1.968 0.394 0.744; H 1.925 -0.270 -0.895; H 1.629 -1.309 0.488"}}, {"species": "NH2", "spin_in_ωB97M-V": "doublet", "in_PBE0-D3(BJ)": {"bond_lengths_Å": {"N–H": [1.03]}, "atoms_Å": "N 0.000 0.000 0.000; H 0.646 0.150 -0.782; H -0.129 -1.017 0.002"}}, {"species": "C2H4", "spin_in_ωB97M-V": "singlet", "in_PBE0-D3(BJ)": {"bond_lengths_Å": {"C–H": [1.08], "C–C": [1.32]}, "atoms_Å": "C 0.000 0.000 0.000; H 0.339 -0.491 0.905; H 0.673 0.726 -0.442; C -1.177 -0.274 -0.539; H -1.516 0.216 -1.444; H -1.849 -1.000 -0.097"}}, {"species": "NH3", "spin_in_ωB97M-V": "singlet", "in_PBE0-D3(BJ)": {"bond_lengths_Å": {"N–H": [1.01]}, "atoms_Å": "N 0.000 0.000 0.000; H 0.596 0.216 -0.789; H -0.093 -1.007 0.032; H -0.916 0.374 -0.212"}}], "relaxed_again_in_plane_waves": {"method": "From the same search, relaxed in rev-vdW-DF2 with the spin held, and with vibrations by finite differences. Its entropy is harmonic, at 1 bar, with softer modes raised to 50 cm⁻¹.", "species": [{"species": "CH3CH2NH2", "in_rev-vdW-DF2": {"spin": "singlet", "entropy_at_298_K_J_per_mol_K": 273, "wavenumbers_cm⁻¹_(imaginary_as_negative)": "248 272 391 757 816 869 977 1036 1113 1231 1333 1345 1356 1434 1443 1454 1608 2928 2935 2963 2996 3003 3369 3446"}}]}, "run_times": ["search over shapes, conformers and spins, with the learned potential OrbMol-v2, 7 runs (3 to 10 atoms): 10 to 18 s each on 4 vCPUs (AMD EPYC, Intel Xeon).", "rev-vdW-DF2 relaxations and vibrations in plane waves, in the DFT code (10 atoms): 1,144 s on 8 vCPUs (Intel Xeon).", "single points in four functionals in plane waves, in the DFT code, 9 runs (3 to 10 atoms): 43 to 396 s each on 8 vCPUs (AMD EPYC, Intel Xeon).", "PBE0-D3(BJ) relaxations and vibrations, in the DFT code, 7 runs (3 to 10 atoms): 8 to 98 s each on 4 vCPUs (AMD EPYC, Intel Xeon).", "single points in four functionals, with PBE0's charges and bond orders, in the DFT code, 8 runs (3 to 10 atoms): 8 to 101 s each on 4 vCPUs (AMD EPYC, Intel Xeon).", "survey of the ways to fall apart, with the learned potential OrbMol-v2 (10 atoms): 26 s on 4 vCPUs (Intel Xeon).", "CCSD(T) in a triple-zeta basis, and MP2 in a quadruple-zeta one, in the DFT code, 2 runs (10 atoms): 16 to 28 s each on 8 vCPUs (AMD EPYC, Intel Xeon).", "CCSD(T) in a triple-zeta basis, and MP2 in a quadruple-zeta one, in the DFT code, 6 runs (3 to 7 atoms): 4 to 13 s each on 4 vCPUs (AMD EPYC).", "search for a saddle point, with the learned potential OrbMol-v2, 2 runs (10 atoms): 59 to 79 s each on 4 vCPUs (Intel Xeon).", "PBE0-D3(BJ) saddle search and vibrations, in the DFT code (10 atoms): 231 s on 4 vCPUs (Intel Xeon)."]}